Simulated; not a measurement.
{"fragment": "CH3N(CH3)CH2C(CH3)O", "formula": "C5H11NO", "covered_by": "Si*, 16 in the cell, or 15.3 a nm²", "face": "δ-Ni₂Si(100)", "about": "Part of a network of reactions for the thermal atomic layer deposition of Ni2Si on itself. The slab was cut from the crystal at rev-vdW-DF2's lattice (a = 5.016, b = 3.715, c = 7.040 Å), and is 6.9 Å thick, with its lowest 44% of atoms held and Ni outermost. In rev-vdW-DF2 it had the lowest surface energy, by only 1 to 3%, of 57 endings of 9 low-index faces that aren't polar, each in its smallest cell, at chemical potentials midway between those of the film's equilibria with its two neighbouring solids. In rev-vdW-DF2's tests of this slab with Cl, CO and an adatom, a finer k-mesh than the energies' moved an energy of adsorption by up to 0.007 eV (0.5%), a wider cell (where the site was the same) by 0.009 eV (0.7%), and more held layers by 0.07 eV (5.0%), where the percentages are of those energies' mean size. The film is taken to be this form of the crystal, though it may grow in another, or be amorphous.", "method": "Plane-wave PAW DFT in our DFT code. rev-vdW-DF2 made the structures and vibrations, from starts that learned potentials proposed, and r²SCAN+rVV10, optB88-vdW and RPBE are single points on those structures. optB88-vdW is close kin to rev-vdW-DF2, so their agreement shows little. RPBE has no dispersion, so it binds large fragments too weakly, to the slab and to each other. A star marks what is adsorbed. Energies are electronic, with no zero-point energy unless they say so. PET-MAD ran with D3 dispersion. The slab is Ni48Si24, with its lowest 32 atoms held, in a cell of 1.05 nm² by 25 Å, with a dipole correction. Its k-mesh is 2×2 shifted for structures and 3×3 for energies, which are extrapolated from a Gaussian smearing of 0.2 eV. Each energy had a search for lower electronic states. rev-vdW-DF2's also tested for a magnet, and the other methods have spin only where it found one. In a bond or a structure the slab's atoms are marked (s) and the layer's (l), and z is from the slab's highest atom under the layer alone. Atoms count as bonded within 1.22 times the sum of their covalent radii plus 0.1 Å, and hollows of different stacking aren't told apart. Wavenumbers are with the slab held still, so by the reduced mass the stretch of a bond to one of its atoms is too low, by up to about half where that atom is much the lighter. The layer is held still too, so the stretch of a heavy atom's bond to one of its light atoms can be several times too low. The layer serves as the surface. Its atoms stay near their places in the lowest arrangement found in which all touch the slab, and none of the slab's moves by over about 1.8 Å. Each energy is taken against that layer alone. Whatever the equation names is added to the whole layer. Whether such a layer would form, or last at a process's temperature, isn't tested here.", "the_layer_alone_in_rev-vdW-DF2": {"copies_by_their_bonds": {"Si to 3 Ni and 2 Si": 5, "Si to 1 Ni": 4, "Si to 2 Ni": 3, "Si to 2 Ni and 1 Si": 2, "Si to 3 Ni and 3 Si": 1, "Si to 3 Ni": 1}, "contacts_of_bonding_length_between_copies": {"Si–Si": 23}}, "known_errors": ["Against 9 binding energies of H, O and small molecules on Ru, Rh and Ir, derived from measurements, the mean absolute error was 0.33 eV (29% of the mean size) in rev-vdW-DF2, 0.49 (43%) in r²SCAN+rVV10, 0.33 (29%) in optB88-vdW and 0.29 (25%) in RPBE. In rev-vdW-DF2, all of them were too strong. RPBE's error is mostly that of NH₃ and two alkanes, which it binds too weakly or not at all. In rev-vdW-DF2, 7 differences between them of over 0.2 eV (0.61 on average) were 25% off, and 100% had the right sign. So rev-vdW-DF2 missed our pass mark (0.2 eV and 25%, with differences under 50% off and 85% right in sign). Trends between faces are barely tested. No measured case had a halogen, a precursor or a large ligand, or was on Mo or a compound.", "That check is of clean faces. Among spectators only two values were checked, water's binding among O on Ru and CO's barrier to burning among O on Rh (with 0.44 of a layer, against the measured 0.5), and the mean absolute error was 0.18 eV (20% of the mean size) in rev-vdW-DF2, 0.33 (37%) in r²SCAN+rVV10, 0.18 (21%) in optB88-vdW and 0.27 (30%) in RPBE. These are too few for a pass.", "A lower arrangement may exist. A fragment that is no step's reactant has seldom had such a start.", "Of 161 random states and tops on covered faces, a search twice as long from another seed found one lower by over 0.1 eV for 29 (18%), by 1.12 eV at most, and only a higher one for 25. It found one for 1 of the 2 that had none.", "In 14 random cases with no spin in the narrower cells, VASP's r²SCAN+rVV10 gave the saddles' heights over their two ends within 0.008 eV of this program's on average (1.0% of their mean size), and 0.04 eV at worst."], "search": "The learned potential PET-MAD relaxed 112 starts, and then 96 changes to the lowest. Another learned potential relaxed the lowest again, with more starts. DFT relaxed 3 of the proposed structures.", "reaction": "CH3N(CH3)CH2C(CH3)O(g) → CH3N(CH3)CH2C(CH3)O*", "its_energy_eV": {"covered": {"rev-vdW-DF2": -2.32, "r²SCAN+rVV10": -2.39, "optB88-vdW": -2.5, "RPBE": -0.52, "range": "1.98 eV, 102% of their mean size (0.18 eV without RPBE)", "signs": "agree"}, "clean": {"rev-vdW-DF2": -2.02, "r²SCAN+rVV10": -2.35, "optB88-vdW": -2.06, "RPBE": -0.53}}, "rise_from_the_clean_face_eV": {"rev-vdW-DF2": -0.3, "r²SCAN+rVV10": -0.04, "optB88-vdW": -0.45, "RPBE": 0.01, "range": "0.46 eV, 230% of their mean size (0.41 eV without RPBE)", "signs": "too near zero to tell"}, "in_rev-vdW-DF2": {"bonded": "C to 1 Si; O to 1 Si; N to 1 Si", "bonded_on_the_clean_face": "C to 1 Ni; O to 1 Ni; N to 1 Ni", "bonds_to_the_slab_Å": {"C5–Si(l)": [1.98], "O6–Si(l)": [1.69], "N10–Si(l)": [2.14]}, "own_bonds_Å": {"C1–C5": 1.53, "C5–O6": 1.44, "C5–C7": 1.55, "C7–N10": 1.51, "N10–C11": 1.48, "N10–C15": 1.48}, "bader_charge_e": -1.41, "bader_charges_e": {"C1": 0.02, "C5": -0.08, "O6": -1.31, "C7": 0.26, "N10": -1.07, "C11": 0.28, "C15": 0.28}, "work_function_eV": {"the_layer_alone": 4.84, "with_it": 3.89}, "structure_Å": "C1 0.00 0.00 4.56; H2 0.66 0.40 5.34; H3 0.42 -0.96 4.21; H4 -0.99 -0.21 4.99; C5 -0.06 0.99 3.40; O6 1.30 1.16 2.93; C7 -0.52 2.41 3.83; H8 -0.18 2.62 4.86; H9 -0.04 3.14 3.17; N10 -2.00 2.70 3.78; C11 -2.72 1.95 4.84; H12 -3.76 2.30 4.89; H13 -2.22 2.13 5.81; H14 -2.72 0.88 4.61; C15 -2.22 4.15 4.00; H16 -1.68 4.73 3.24; H17 -1.85 4.45 4.99; H18 -3.30 4.37 3.93; Si(l) -1.18 0.40 1.88; Si(l) 1.74 0.46 1.46; Si(l) -2.81 2.10 1.89"}, "doubts": ["Some of these results are doubtful; see the notes after them."], "notes_on_the_results": {"doubts": ["CH3N(CH3)CH2C(CH3)O* moves an atom of the slab or the layer by 0.88 Å, so it doesn't simply lie on the face as that was cut."]}, "run_times": ["a search for a fragment's layers with the learned potential PET-MAD (97 atoms): 3,870 s on 16 vCPUs (AMD EPYC).", "anneals by molecular dynamics, and relaxations with a learned potential, and not DFT (88 atoms): 92 s on one shared H100.", "relaxations with a learned potential, and not DFT, 2 runs (88 to 106 atoms): 1 to 37 s each on one shared H100.", "rev-vdW-DF2 relaxation of a slab in our DFT code, 8 runs (88 to 106 atoms): 44 to 174 s each on 16 vCPUs (AMD EPYC, Intel Xeon).", "rev-vdW-DF2 single point on a slab in our DFT code, with a search for lower electronic states, 4 runs (88 to 106 atoms): 24 to 1,283 s each on 16 vCPUs (AMD EPYC, Intel Xeon).", "a search for a fragment's poses with the learned potential PET-MAD (106 atoms): 1,081 s on 16 vCPUs (AMD EPYC).", "r²SCAN+rVV10 single point on a slab in our DFT code, with a search for lower electronic states, 2 runs (88 to 106 atoms): 180 to 230 s each on 16 vCPUs (AMD EPYC, Intel Xeon).", "optB88-vdW single point on a slab in our DFT code, with a search for lower electronic states, 2 runs (88 to 106 atoms): 46 to 121 s each on 16 vCPUs (AMD EPYC, Intel Xeon).", "RPBE single point on a slab in our DFT code, with a search for lower electronic states, 2 runs (88 to 106 atoms): 42 to 71 s each on 16 vCPUs (AMD EPYC).", "rev-vdW-DF2 force constants of an adsorbate by finite differences in our DFT code, 3 runs (106 atoms): 910 to 1,385 s each on 16 vCPUs (AMD EPYC, Intel Xeon)."]}